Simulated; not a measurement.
{"fragment": "Al(CH3)Br2", "formula": "AlCH3Br2", "face": "Mo(111)", "about": "Part of a network of reactions for the thermal atomic layer deposition of Mo on itself. The slab was cut from the crystal at rev-vdW-DF2's lattice (a = 3.149 Å), and is 9.7 Å thick, with its lowest 50% of atoms held. In rev-vdW-DF2 its surface energy is 8% above that of the lowest face that was tried, (110). In rev-vdW-DF2's tests of this slab with Cl, CO and an adatom, a finer k-mesh than the energies' moved an energy of adsorption by up to 0.03 eV (1.5%), a wider cell (where the site was the same) by 0.010 eV (0.6%), and more held layers by 0.06 eV (3.7%), where the percentages are of those energies' mean size.", "method": "Plane-wave PAW DFT. rev-vdW-DF2 made the structures and vibrations, from starts that learned potentials proposed, and r²SCAN+rVV10, optB88-vdW and RPBE are single points on those structures. optB88-vdW is close kin to rev-vdW-DF2, so their agreement shows little, and RPBE has no dispersion, so it binds large fragments too weakly. A star marks what is adsorbed. Each fragment is alone in its cell on a clean face, where a film that grows is crowded and rough. Energies are electronic, with no zero-point energy unless they say so. The slab is Mo84, with its lowest 42 atoms held, in a cell of 1.20 nm² by 27.5 Å, with a dipole correction. Its k-mesh is 2×2 shifted for structures and 3×3 shifted for energies, which are extrapolated from a Gaussian smearing of 0.2 eV. Each energy had a search for lower electronic states. rev-vdW-DF2's also tested for a magnet, and the other methods have spin only where it found one. Free molecules and solids were relaxed in rev-vdW-DF2 too, in cells and meshes of their own, and each method has one cutoff for them and the slab. Atoms count as bonded within 1.22 times the sum of their covalent radii plus 0.1 Å, and hollows of different stacking aren't told apart. Wavenumbers are with the slab held still, so by the reduced mass the stretch of a bond to one of its atoms is too low, by up to about half where that atom is much the lighter.", "search": "The learned potential PET-MAD relaxed 112 starts, which were made by docking it at random sites. It then tried 64 changes to the lowest. Another learned potential relaxed 144 more starts. DFT relaxed 3 of the proposed structures.", "known_errors": ["Against 9 binding energies of H, O and small molecules on Ru, Rh and Ir, derived from measurements, the mean absolute error was 0.33 eV (29% of the mean size) in rev-vdW-DF2, 0.49 (43%) in r²SCAN+rVV10, 0.33 (29%) in optB88-vdW and 0.29 (25%) in RPBE. In rev-vdW-DF2, all of them were too strong. RPBE's error is mostly that of NH₃ and two alkanes, which it binds too weakly or not at all. In rev-vdW-DF2, 7 differences between them of over 0.2 eV (0.61 on average) were 25% off, and 100% had the right sign. So rev-vdW-DF2 missed our pass mark (0.2 eV and 25%, with differences under 50% off and 85% right in sign). Trends between faces are barely tested. No measured case had a halogen, a precursor or a large ligand, or was on Mo or a compound.", "In all 26 whole reactions that were checked against tabulated enthalpies (of metal halides, carbonyls and RuO₄), all four methods put the way from the gaseous precursor to the film too far uphill, by a mean 1.6 to 1.9 eV a molecule (47% to 57% of the mean size). Their spread doesn't show this error, and how it's shared among the steps is unknown.", "A random 75 early fragments were searched again, about three times as hard and from another seed. In rev-vdW-DF2 that found a state over 0.1 eV lower (3% of a mean formation energy) in 6 of them, by at most 0.8 eV. The larger ones among them had had about 50 to 65 starts on PET-MAD, where later ones have 112."], "first_starts_that_became_something_else_on_PET-MAD": {"Al(CH3)Br* + Br*": 50, "Al(CH3)* + 2 Br*": 30, "Al* + CH3* + 2 Br*": 3, "AlBr2* + CH3*": 3}, "adsorption_energy_eV": {"reaction": "Al(CH3)Br2(g) → Al(CH3)Br2*", "rev-vdW-DF2": -3.72, "r²SCAN+rVV10": -4.21, "optB88-vdW": -3.61, "RPBE": -2.57, "range": "1.64 eV, 46% of their mean size (0.60 eV without RPBE)", "signs": "agree"}, "formation_energy_eV": {"reaction": "Al(solid) + 2 HBr(g) + CH4(g) → Al(CH3)Br2* + 1.5 H2(g)", "rev-vdW-DF2": -5.24, "r²SCAN+rVV10": -5.75, "optB88-vdW": -5.36, "RPBE": -4.0, "range": "1.75 eV, 34% of their mean size (0.51 eV without RPBE)", "signs": "agree"}, "desorption": {"about": "Whole, by detailed balance with an ideal gas, assuming that every collision sticks with no barrier, on 15 sites a nm². It may react sooner. The adsorbate's atoms vibrate harmonically on a rigid slab, with imaginary modes and those under 50 cm⁻¹ raised to that, which understates the entropy of what is loosely bound.", "°C": [200, 300, 400], "rev-vdW-DF2_zero_point_change_on_adsorbing_eV": -0.01, "free_energy_of_adsorption_at_10_Pa_eV": {"rev-vdW-DF2": [-2.34, -2.06, -1.78], "r²SCAN+rVV10": [-2.82, -2.54, -2.26], "optB88-vdW": [-2.23, -1.94, -1.66], "RPBE": [-1.18, -0.9, -0.62]}, "log10_rate_constant_per_s": {"rev-vdW-DF2": [-21.1, -14.4, -9.6], "r²SCAN+rVV10": [-26.3, -18.6, -13.2], "optB88-vdW": [-19.9, -13.4, -8.8], "RPBE": [-8.8, -4.2, -1.0], "range": [17.5, 14.4, 12.2], "range_without_RPBE": [6.4, 5.2, 4.4]}}, "in_rev-vdW-DF2": {"bonded": "Al to 7 Mo; Br to 1 Mo (×2); C to 1 Mo", "bonds_to_the_slab_Å": {"Al1–Mo(s)": [2.67, 2.69, 2.89, 2.9, 3.11, 3.13, 3.23], "Br2–Mo(s)": [2.59], "Br3–Mo(s)": [2.59], "C4–Mo(s)": [2.27]}, "own_bonds_Å": {"Al1–Br2": 2.59, "Al1–Br3": 2.6, "Al1–C4": 2.18, "C4–H5": 1.1, "C4–H6": 1.11, "C4–H7": 1.11}, "bader_charge_e": -0.46, "bader_charges_e": {"Al1": 1.45, "Br2": -0.65, "Br3": -0.65, "C4": -0.72, "H5": 0.06, "H6": 0.02, "H7": 0.02}, "work_function_eV": {"clean": 4.27, "with_it": 4.34}, "d_band_centre_of_the_bonded_atoms_when_clean_eV": -0.17, "largest_move_of_a_slab_atom_Å": 0.13, "wavenumbers_cm-1": "31 44 46 90 136 150 155 192 200 223 263 284 408 535 598 1157 1354 1366 2837 2912 2986", "poses_and_their_eV_above_it_on_the_structures_mesh": [["Al to 7 Mo; Br to 1 Mo (×2); C to 1 Mo", 0.0], ["Al to 4 Mo; Br to 1 Mo (×2); C to 1 Mo", 0.57]], "structure_Å": "Al1 0.00 0.00 1.15; Br2 2.08 -0.40 2.63; Br3 -1.38 -1.63 2.63; C4 -0.61 1.75 2.29; H5 -0.45 1.13 3.18; H6 0.06 2.63 2.40; H7 -1.68 2.08 2.36; Mo(s) 0.05 -0.11 -1.52; Mo(s) 1.73 1.83 -0.71; Mo(s) -2.47 0.38 -0.71; Mo(s) 0.88 -2.51 -0.69; Mo(s) -0.81 2.34 0.11; Mo(s) 2.64 -0.59 0.10; Mo(s) -1.69 -2.09 0.10"}, "run_times": ["a search for a fragment's poses with the learned potential PET-MAD (91 atoms): 676 s on 16 vCPUs (Intel Xeon).", "relaxations with a learned potential, and not DFT (91 atoms): 32 s on one shared H100.", "rev-vdW-DF2 relaxation of a slab, 4 runs (84 to 91 atoms): 71 to 280 s each on 16 vCPUs (AMD EPYC, Intel Xeon).", "rev-vdW-DF2 single point on a slab, with a search for lower electronic states, 3 runs (84 to 91 atoms): 73 to 647 s each on 16 vCPUs (AMD EPYC, Intel Xeon).", "r²SCAN+rVV10 single point on a slab, with a search for lower electronic states, 2 runs (84 to 91 atoms): 220 to 304 s each on 16 vCPUs (AMD EPYC).", "optB88-vdW single point on a slab, with a search for lower electronic states, 2 runs (84 to 91 atoms): 70 to 71 s each on 16 vCPUs (AMD EPYC).", "RPBE single point on a slab, with a search for lower electronic states, 2 runs (84 to 91 atoms): 80 to 221 s each on 16 vCPUs (AMD EPYC, Intel Xeon).", "rev-vdW-DF2 force constants of an adsorbate by finite differences in the DFT code, 2 runs (91 atoms): 1,143 to 2,477 s each on 16 vCPUs (Intel Xeon)."]}